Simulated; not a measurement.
{"formula": "CsGaSe2", "space_group": "C2/c", "property": "effective masses", "method": {"name": "r²SCAN+rVV10 without spin–orbit coupling or phonons, as the bare bands' conductivity masses, averaged over each edge's carriers at 300 K", "program": "The DFT code and BoltzTraP2 26.3.1", "known_error": "In our tests against HSE06 with spin–orbit coupling, r²SCAN's mean masses were 8% off for the electrons of 12 semiconductors and 13% off for the holes of nine, which were mostly too light."}, "notes": ["A carrier's mass is the harmonic mean over directions.", "The distance to the next band is the least at one k-point, among the states within 0.1 eV of the edge.", "Spin–orbit coupling splits a degenerate valence top, and can make the holes' density-of-states mass lighter.", "Values are capped at 50 mₑ. A heavier mass is only rough, and the interpolation's noise can make it far too light.", "The remaining notes are on the crystal's structure and ground state.", "The gap in r²SCAN+rVV10 is typically 20 to 30% too narrow, by our tests."], "structure": {"cell": {"a": 11.02, "b": 11.02, "c": 16.82, "beta": 99.47}, "sites": [["Cs", "8f", 0.0378, 0.1875, 0.3992], ["Cs", "8f", 0.2133, 0.438, 0.1033], ["Ga", "8f", 0.1037, 0.1889, 0.6714], ["Ga", "8f", 0.143, 0.4356, 0.8286], ["Se", "4e", 0, 0.4301, 0.25], ["Se", "4e", 0, 0.9453, 0.25], ["Se", "8f", 0.0422, 0.3124, 0.9186], ["Se", "8f", 0.2085, 0.0624, 0.5843], ["Se", "8f", 0.2424, 0.1879, 0.2498]], "relaxed_in": "r²SCAN+rVV10", "starting_structure": "a calculated one from the Materials Cloud three-dimensional crystals database, as copied in the data set Massive Atomic Diversity"}, "values": {"electron_mass_mₑ": 0.27, "electron_masses_by_direction_mₑ": {"at 4° from the normal to the ab plane": 0.42, "across that direction": 0.23}, "electron_density_of_states_mass_mₑ": 0.27, "effective_density_of_conduction_states_at_300_K_per_cm3": 3.5e+18, "conduction_bottom_at": "Γ", "distance_to_the_next_conduction_band_eV": 0.3, "hole_mass_mₑ": 1.4, "hole_masses_by_direction_mₑ": {"along b": 0.92, "along a": 0.92, "normal to the ab plane": "over 50"}, "hole_density_of_states_mass_mₑ": 3.0, "effective_density_of_valence_states_at_300_K_per_cm3": 1.3e+20, "valence_top_at": "Γ", "distance_to_the_next_valence_band_eV": 0.0}, "ground_state": {"method": "r²SCAN+rVV10", "program": "dft", "energy_above_hull_meV_per_atom": 0, "magnetic_order": "none"}, "notes_on_the_results": {"notes": ["Holes, whose edge lies at Γ: 0.92 mₑ along b, 0.92 along a and 360 normal to the ab plane, with a harmonic mean of 1.38. Their density-of-states mass, with all bands and valleys, is 3.04 mₑ. Two bands meet at the edge, to within 5 meV."]}, "run_times": {"this_property": ["r²SCAN+rVV10 single point with band energies, 7 runs (32 atoms, 12 k-points): from 13 s (bands at 1 k-point) to 3.2 min (bands at 320 k-points) on 16 vCPUs (AMD EPYC), summing to 10 min.", "BoltzTraP2, band interpolation and Boltzmann transport (32 atoms, 12 bands, 466 irreducible k-points): 13 s on 4 vCPUs (AMD EPYC).", "Together these used 2.7 vCPU-hours."]}}